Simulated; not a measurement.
{"formula": "CuHg2BS4", "space_group": "I-4", "property": "point defect", "of": {"defect": "Li on Hg's site", "site": ["Hg", "2c", 0, 0.5, 0.25]}, "method": {"name": "HSE06 supercell at one k-point, with the atoms held where r²SCAN left them after a search in PBEsol, and corrected for its size", "program": "VASP 6.6.1, with our DFT code for the band gap and the permittivities, and pydefect 0.10.1 for the correction"}, "notes": ["Only the nearest neighbours are listed, so longer bonds may be left out.", "A shallow level's depth isn't the hybrid's own, since the model takes its mass and permittivity from the study in r²SCAN.", "The remaining notes are on the crystal's structure and ground state.", "r²SCAN puts Cu's and Ag's filled d levels too high, so such a compound's gap is typically 0.6 to 1.1 eV too narrow, and can close."], "caution": "Some of these results are doubtful; see the notes after them.", "values": {"host_band_gap_eV": 1.25, "stable_charges": [0, -1], "transition_levels": [{"charges": "0/-1", "above_valence_band_eV": 0.03, "below_conduction_band_eV": 1.23, "kind": "shallow acceptor"}]}, "structure": {"cell": {"a": 5.493, "c": 10.195}, "sites": [["Cu", "2a", 0, 0, 0], ["Hg", "2b", 0, 0, 0.5], ["Hg", "2c", 0, 0.5, 0.25], ["B", "2d", 0, 0.5, 0.75], ["S", "8g", 0.1786, 0.2794, 0.8638]], "relaxed_in": "r²SCAN", "starting_structure": "a calculated one from the Alexandria database"}, "ground_state": {"method": "r²SCAN", "program": "our DFT code", "energy_above_hull_meV_per_atom": 34, "magnetic_order": "none"}, "notes_on_the_results": {"notes": ["Charges from +1 to −1 were calculated, in a supercell of 48 atoms whose images lie 10.1 Å apart. There, at one mean-value k-point, away from Γ, VASP relaxed nine defect structures with PBEsol, and then, with r²SCAN, the best at each charge that the defect held. A relaxation stops, often at its first step in the second functional, once it is predicted to gain under 4 meV more in the first or 8 meV in the second, and that gain is counted. One that runs out of steps may have up to 50 meV left. The size correction (after Kumagai and Oba) uses a static permittivity of 17.2 to 19.8 by axis, from our DFT code's perturbation theory with r²SCAN. That functional gives this crystal a direct gap of only 0.44 eV, so the permittivity is a rough one, from a coarse k-mesh that avoids the points of high symmetry. Of two sites it is on the one that is lowest at a charge of −1, by 0.15 eV in PBEsol. Its other charges were started only there, and on another site its levels may differ.", "VASP then ran HSE06 on two of the defect's structures and on the perfect cell, with the atoms held. Those are the states that were stable in r²SCAN or might become so, and the hybrid hasn't tested any other charge. The valence-band top is the perfect cell's highest level, moved by r²SCAN's step from its k-point to the true top, and the gap of 1.3 eV is HSE06's by our DFT code. These values leave out spin–orbit coupling, which hardly changes the ground state's gap.", "As the Fermi level rises through the gap, the defect's charge goes from 0 to −1. (0/−1) is shallow: no deeper state of its hole was found, and a hydrogen-like model with a calculated band mass of 0.63 free-electron masses binds it by roughly 0.026 eV. No positive state was found to be stable in the gap.", "Counting from the valence-band top, the study from r²SCAN's energies, in the same gap, has (0/−1) shallow, about 0.026 eV from the valence-band top by a hydrogen-like model.", "At a charge of −1, it has 4 S at 2.51 Å, where Hg had 4 S at 2.61 Å.", "In HSE06 some of the charge is in a band at a charge of 0, so that state is left out.", "These further numbers aren't settled. A state at a charge of 0 isn't counted, since some of the charge is in a band. If it is counted, then by HSE06's own states, at 0 and −1, (0/−1) lies 0.15 eV above the valence-band top. The energy of so spread a hole depends on the cell. At its one k-point, the perfect crystal's highest filled level lies 0.15 eV below the valence-band top, and the hole gains up to 0.14 eV by exchange with itself."], "on_the_method": {"known_error": "Only two deep acceptors' levels were checked, which were 0.06 and 0.13 eV deeper than measured."}}, "run_times": {"this_property": ["Our DFT code, HSE06 single point with band energies (8 atoms, 5×5×5 k-mesh, bands at 2 k-points): 1.9 min on 16 vCPUs (Intel Xeon).", "Our DFT code, r²SCAN single point with band energies (8 atoms, 128 k-points, bands at 4 k-points): 4 s on 4 vCPUs (AMD EPYC 9R45).", "Our DFT code, r²SCAN DFPT permittivity and Born charges with their ground state (8 atoms, 4×4×4 k-mesh): 3.5 min on 4 vCPUs (AMD EPYC 9R14).", "Our DFT code, r²SCAN DFPT Γ-point phonons with their ground state (8 atoms, 4×4×4 k-mesh): 15 min on 4 vCPUs (AMD EPYC 9R45).", "pydefect, finite-size charge corrections, 9 runs: 2 s each on 4 vCPUs (Intel Xeon), summing to 18 s.", "Its runs, timed or not, include those on the perfect crystal, and the semilocal search for the defect's structures."]}}